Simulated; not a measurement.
{"material": "VPd₃ on CdSe(0001)", "family": "metallic compounds on III–V and II–VI semiconductors", "design": {"semiconductor": "CdSe", "face": "(0001)", "contact": "VPd3"}, "name": "VPd₃ on CdSe(0001)", "semiconductor": "CdSe", "semiconductor_face": "(0001)", "contact": "VPd3", "contact_structure": "relaxed from COD 2311010", "contact_space_group": "I4/mmm", "spin": "none, so any magnetic order is left out", "terminating_element": null, "segregated_element": null, "method": "Periodic cells of alternating semiconductor and contact, each with two interfaces and its own orientation of the contact, which takes the strain. The learned potential PET-MAD chose each cell's endings and arrangement. Our DFT code then relaxed all but the semiconductor's middle in r²SCAN (PAW, 480 eV). A barrier joins r²SCAN's Fermi level to the bulk's HSE06 band edges through the electrostatic potential in that middle, with spin–orbit coupling in the valence edge. It is the named face's, and the interface energy is the mean of that face's and the opposite one's. The interface energy is against the bulk semiconductor and the strained contact, whose strain energy is the learned potential's, at the chemical potentials given, and against the pure element for any added atoms. A relaxation has settled once its forces are under 0.12 eV/Å and the next step promises under 0.03 eV, or once they are under 0.35 eV/Å and two steps have gained under 0.03 eV.", "check_against_measurements": {"summary": "This method failed its comparison with measurements on such contacts. Against 47 published barriers of cleanly laid contacts on III–V crystals, nearly all pure metals and two on an antimony-covered face, it was 0.30 eV off (root mean square), and 0.19 eV too low on average. The difference between two contacts on one crystal was 0.22 eV off, which is worse than the 0.17 eV of predicting none, though the difference between two semiconductors under one metal did beat that. These compounds, the ordered alloys and interface energies are unchecked. So these values are this method's, and aren't known to be a real contact's.", "properties": {}}, "notes": ["with one cell, the barrier is that of the arrangement found, and another search could give a different one", "on this polar face the barrier is rough, as the potential's slope in the semiconductor's middle is followed in a straight line to the face", "every interface is clean and at 0 K; the search lets the outer 3 to 4 Å of each crystal mix, which for a reactive metal can take up most or all of the contact, as that may be only 11 Å thick", "the search is short and can miss the lowest arrangement, and the barriers have no image lowering or band bending", "the k-mesh is shifted to leave out the zone's centre, so states at a band's very edge aren't sampled; a negative barrier means that the Fermi level lies in the band, and its size is rough", "VASP supplied the band edges' small steps from the k-mesh to the true extrema, and the spin–orbit shift", "the search could add or remove outer atoms, so the element that meets the contact needn't be the one that usually ends this face", "the comparison with measurements above has no II–VI crystal; in a separate one, electron barriers on ZnS, ZnTe and CdTe were nearly 0.4 eV too low"], "caution": "Some of these results are doubtful; see the notes after them.", "electron_barrier_eV": -0.19, "hole_barrier_eV": 1.6, "hse06_band_gap_eV": 1.41, "interface_energy_J_per_m2": 0.73, "values_are": "means over the cells", "cells_without_a_result": 0, "barrier_standard_error_eV": 0.14, "barrier_standard_error_is": "from the 0.14 eV by which such a contact's cells usually scatter", "chemical_potentials_against_the_elements_eV": {"Cd": -0.76, "Se": -0.76, "V": -0.49, "Pd": -0.16}, "cells": [{"contact_face": "(101)", "contact_strains_percent": [0.5, -2.0], "area_angstrom2": 65.4, "formula": "Cd27Pd44Se29V12", "electron_barrier_eV": -0.19, "hole_barrier_eV": 1.6, "interface_energy_J_per_m2": 0.73, "rough_electron_barrier_at_the_opposite_face_eV": 0.25, "k_mesh": [4, 4, 1], "largest_force_eV_per_angstrom": 0.056, "relaxation_settled": true, "thickest_mixed_layer_angstrom": 0.0, "contact_atoms": 56, "contact_atoms_over_3.6_angstrom_from_the_semiconductors": 32, "structure_from_the_learned_potential": {"lattice_angstrom": [[0.0, 7.528, 0.0], [-8.692, 0.0, 0.0], [-1.725, -3.374, 36.336]], "species": ["V", "V", "V", "V", "Pd", "Pd", "Pd", "Pd", "Pd", "Pd", "Pd", "Pd", "Pd", "Pd", "Pd", "Pd", "Se", "Cd", "Cd", "Cd", "Se", "Se", "Se", "Se", "Cd", "Cd", "Cd", "Cd", "Se", "Se", "Se", "Se", "Cd", "Cd", "Cd", "Cd", "Se", "Se", "Se", "Se", "Cd", "Cd", "Cd", "Cd", "Se", "Se", "Se", "Se", "Cd", "Cd", "Cd", "Cd", "Se", "Se", "Se", "Se", "Cd", "Cd", "Cd", "Cd", "Se", "Se", "Se", "Se", "Cd", "Cd", "Cd", "Cd", "Se", "Se", "Se", "Se", "Pd", "Pd", "Pd", "Pd", "Pd", "Pd", "Pd", "Pd", "V", "V", "V", "V", "Pd", "Pd", "Pd", "Pd", "Pd", "Pd", "Pd", "Pd", "Pd", "Pd", "Pd", "Pd", "V", "V", "V", "V", "Pd", "Pd", "Pd", "Pd", "Pd", "Pd", "Pd", "Pd", "Pd", "Pd", "Pd", "Pd"], "cartesian_positions_angstrom": [[-7.207, 4.277, -15.141], [-2.821, 2.383, -15.175], [-2.852, 6.138, -15.169], [-7.202, 0.489, -15.12], [-5.514, 2.42, -14.426], [-1.128, 4.258, -14.412], [-1.098, 0.509, -14.396], [-5.504, 6.109, -14.392], [-3.667, 0.481, -13.553], [-8.05, 2.425, -13.482], [-3.688, 4.294, -13.503], [-8.01, 6.095, -13.457], [-6.344, 0.509, -12.63], [-1.976, 6.148, -12.64], [-2.025, 2.389, -12.574], [-6.314, 4.24, -12.351], [-4.641, 2.336, -12.016], [-0.238, 0.512, -11.62], [-4.548, 6.183, -11.578], [-0.274, 4.271, -11.524], [-6.586, 3.843, -9.572], [-2.133, 3.745, -9.489], [-4.362, 7.452, -9.242], [-0.029, 0.026, -9.083], [-6.533, 6.21, -8.384], [-8.682, 2.603, -8.374], [-2.204, 6.177, -8.395], [-4.417, 2.546, -8.5], [-6.519, 6.273, -5.757], [-8.692, 2.509, -5.757], [-2.173, 6.273, -5.757], [-4.346, 2.509, -5.757], [-4.346, 0.0, -4.877], [-6.519, 3.764, -4.877], [0.0, 0.0, -4.877], [-2.173, 3.764, -4.877], [-4.346, 0.0, -2.212], [-6.519, 3.764, -2.212], [0.0, 0.0, -2.212], [-2.173, 3.764, -2.212], [-6.519, 6.273, -1.332], [-8.692, 2.509, -1.332], [-2.173, 6.273, -1.332], [-4.346, 2.509, -1.332], [-6.519, 6.273, 1.332], [-8.692, 2.509, 1.332], [-2.173, 6.273, 1.332], [-4.346, 2.509, 1.332], [-4.346, 0.0, 2.212], [-6.519, 3.764, 2.212], [0.0, 0.0, 2.212], [-2.173, 3.764, 2.212], [-4.346, 0.0, 4.877], [-6.519, 3.764, 4.877], [0.0, 0.0, 4.877], [-2.173, 3.764, 4.877], [-6.519, 6.273, 5.757], [-8.692, 2.509, 5.757], [-2.173, 6.273, 5.757], [-4.346, 2.509, 5.757], [-6.584, 6.35, 8.428], [-8.624, 2.47, 8.446], [-2.188, 6.316, 8.419], [-4.301, 2.416, 8.488], [-6.452, 3.816, 9.03], [-2.119, 3.792, 9.046], [-8.728, 7.516, 9.527], [-4.378, 7.416, 9.521], [-6.271, 0.905, 11.75], [-1.889, 2.773, 11.77], [-6.205, 4.664, 11.793], [-1.905, 6.541, 11.841], [-0.194, 0.873, 12.158], [-4.545, 6.588, 12.18], [-4.597, 2.754, 12.324], [-0.255, 4.655, 12.343], [-7.186, 6.538, 13.298], [-7.221, 2.775, 13.311], [-2.89, 4.644, 13.316], [-2.833, 0.91, 13.323], [-5.425, 0.905, 14.194], [-1.072, 2.794, 14.196], [-5.422, 4.635, 14.204], [-1.074, 6.52, 14.22], [-8.1, 0.888, 14.974], [-3.752, 6.544, 14.977], [-8.061, 4.663, 15.023], [-3.718, 2.77, 15.034], [-1.959, 4.673, 15.877], [-6.312, 6.552, 15.879], [-1.965, 0.878, 15.897], [-6.309, 2.762, 15.876], [-4.546, 4.662, 16.774], [-0.192, 6.542, 16.788], [-4.55, 0.886, 16.775], [-0.202, 2.77, 16.77], [-7.18, 4.659, 17.661], [-2.831, 6.54, 17.657], [-7.18, 0.89, 17.66], [-2.831, 2.77, 17.657], [-5.44, 2.778, 18.482], [-1.101, 4.652, 18.487], [-5.442, 6.534, 18.49], [-1.09, 0.898, 18.499], [-3.683, 4.656, 19.37], [-8.031, 6.535, 19.366], [-3.674, 0.894, 19.352], [-8.026, 2.778, 19.361], [-6.293, 4.651, 20.227], [-1.933, 6.535, 20.23], [-6.271, 0.895, 20.214], [-1.925, 2.778, 20.245]]}, "structure_relaxed_in_r2scan": {"lattice_angstrom": [[0.0, 7.528, 0.0], [-8.692, 0.0, 0.0], [-1.751, -3.378, 36.357]], "species": ["V", "V", "V", "V", "Pd", "Pd", "Pd", "Pd", "Pd", "Pd", "Pd", "Pd", "Pd", "Pd", "Pd", "Pd", "Se", "Cd", "Cd", "Cd", "Se", "Se", "Se", "Se", "Cd", "Cd", "Cd", "Cd", "Se", "Se", "Se", "Se", "Cd", "Cd", "Cd", "Cd", "Se", "Se", "Se", "Se", "Cd", "Cd", "Cd", "Cd", "Se", "Se", "Se", "Se", "Cd", "Cd", "Cd", "Cd", "Se", "Se", "Se", "Se", "Cd", "Cd", "Cd", "Cd", "Se", "Se", "Se", "Se", "Cd", "Cd", "Cd", "Cd", "Se", "Se", "Se", "Se", "Pd", "Pd", "Pd", "Pd", "Pd", "Pd", "Pd", "Pd", "V", "V", "V", "V", "Pd", "Pd", "Pd", "Pd", "Pd", "Pd", "Pd", "Pd", "Pd", "Pd", "Pd", "Pd", "V", "V", "V", "V", "Pd", "Pd", "Pd", "Pd", "Pd", "Pd", "Pd", "Pd", "Pd", "Pd", "Pd", "Pd"], "cartesian_positions_angstrom": [[-7.202, 4.287, -15.172], [-2.807, 2.386, -15.195], [-2.84, 6.147, -15.193], [-7.202, 0.487, -15.162], [-5.522, 2.428, -14.429], [-1.135, 4.264, -14.417], [-1.091, 0.518, -14.398], [-5.516, 6.113, -14.411], [-3.652, 0.474, -13.605], [-8.074, 2.435, -13.504], [-3.682, 4.312, -13.555], [-8.008, 6.103, -13.492], [-6.344, 0.515, -12.642], [-1.976, 6.158, -12.636], [-2.058, 2.394, -12.539], [-6.316, 4.253, -12.361], [-4.641, 2.335, -12.061], [-0.243, 0.506, -11.65], [-4.544, 6.216, -11.606], [-0.288, 4.277, -11.571], [-6.58, 3.834, -9.534], [-2.127, 3.721, -9.466], [-4.356, 7.449, -9.216], [-0.025, 0.024, -9.093], [-6.534, 6.212, -8.395], [-8.671, 2.598, -8.379], [-2.196, 6.167, -8.41], [-4.413, 2.537, -8.52], [-6.519, 6.273, -5.757], [-8.692, 2.509, -5.757], [-2.173, 6.273, -5.757], [-4.346, 2.509, -5.757], [-4.346, 0.0, -4.877], [-6.519, 3.764, -4.877], [0.0, 0.0, -4.877], [-2.173, 3.764, -4.877], [-4.346, 0.0, -2.212], [-6.519, 3.764, -2.212], [0.0, 0.0, -2.212], [-2.173, 3.764, -2.212], [-6.519, 6.273, -1.332], [-8.692, 2.509, -1.332], [-2.173, 6.273, -1.332], [-4.346, 2.509, -1.332], [-6.519, 6.273, 1.332], [-8.692, 2.509, 1.332], [-2.173, 6.273, 1.332], [-4.346, 2.509, 1.332], [-4.346, 0.0, 2.212], [-6.519, 3.764, 2.212], [0.0, 0.0, 2.212], [-2.173, 3.764, 2.212], [-4.346, 0.0, 4.877], [-6.519, 3.764, 4.877], [0.0, 0.0, 4.877], [-2.173, 3.764, 4.877], [-6.519, 6.273, 5.757], [-8.692, 2.509, 5.757], [-2.173, 6.273, 5.757], [-4.346, 2.509, 5.757], [-6.592, 6.354, 8.409], [-8.622, 2.472, 8.424], [-2.188, 6.313, 8.406], [-4.309, 2.408, 8.451], [-6.447, 3.813, 9.054], [-2.128, 3.779, 9.069], [-8.727, 7.54, 9.57], [-4.385, 7.398, 9.546], [-6.251, 0.907, 11.727], [-1.972, 2.787, 11.736], [-6.282, 4.642, 11.778], [-1.876, 6.541, 11.839], [-0.195, 0.9, 12.233], [-4.549, 6.566, 12.246], [-4.581, 2.777, 12.376], [-0.236, 4.625, 12.372], [-7.166, 6.537, 13.271], [-7.172, 2.769, 13.305], [-2.845, 4.647, 13.305], [-2.812, 0.916, 13.297], [-5.426, 0.899, 14.18], [-1.068, 2.788, 14.213], [-5.413, 4.646, 14.213], [-1.068, 6.541, 14.198], [-8.087, 0.886, 14.981], [-3.738, 6.546, 14.977], [-8.063, 4.666, 15.021], [-3.72, 2.769, 15.037], [-1.961, 4.674, 15.877], [-6.308, 6.549, 15.871], [-1.963, 0.879, 15.892], [-6.314, 2.764, 15.881], [-4.548, 4.664, 16.768], [-0.189, 6.543, 16.785], [-4.548, 0.886, 16.772], [-0.206, 2.772, 16.762], [-7.176, 4.661, 17.671], [-2.825, 6.542, 17.671], [-7.172, 0.886, 17.666], [-2.822, 2.773, 17.666], [-5.436, 2.779, 18.488], [-1.102, 4.653, 18.486], [-5.445, 6.535, 18.485], [-1.092, 0.898, 18.496], [-3.683, 4.665, 19.37], [-8.032, 6.536, 19.365], [-3.672, 0.888, 19.349], [-8.022, 2.777, 19.353], [-6.304, 4.654, 20.228], [-1.936, 6.535, 20.24], [-6.28, 0.897, 20.216], [-1.936, 2.778, 20.251]]}}], "notes_on_the_results": {"notes": ["the chemical potentials given are in the middle of the range that the two crystals allow; the search could add or remove atoms at those, as if from a reservoir, and the interface energy includes what that gained; had the two crystals been their only source, with pure elements left over, the same cells would give about 1.1 J/m², or less if those elements reacted in turn", "at electron barriers under 0.16 eV the Fermi level is inside r²SCAN's own conduction band, whose electrons may hold the barrier up", "the calculated gap is 0.2 to 0.4 eV narrower than the measured one"]}, "run_times": ["structure search with the learned potential PET-MAD, 2 runs (112 to 166 atoms): 599 to 685 s each on 16 vCPUs (AMD EPYC).", "r²SCAN relaxation in our DFT code (112 atoms): 135 s on 16 vCPUs (AMD EPYC).", "r²SCAN single point in our DFT code (112 atoms): 623 s on 16 vCPUs (AMD EPYC)."]}